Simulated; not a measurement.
{"formula": "Tl2Cr2GeTe6", "space_group": "C2/m", "property": "magnetic ground state among collinear orders", "method": {"name": "r²SCAN+rVV10", "program": "dft", "known_error": "On metals of V to Ni other than oxides and halides in our tests, it told rightly whether a magnet has a net moment or is an antiferromagnet in 82 of 96, made strong magnets' net moments 14% too large on average, and gave moments to 13 of 22 that have no magnetic order. Its competing phases and elements may have used any of our builds. Put on one zero, their energies agreed within 0.13 meV per atom in nine of ten, but about one magnetic run in fifty ended in another state."}, "notes": ["The moments are spins alone, and a site's is that within a sphere whose radius is about 0.4 of its atom's shortest bond.", "A label such as Te1 counts that element's sites, in the structure's order.", "The values with spin–orbit coupling rest on a further run, with no atom moved and the spins started along c. All the others leave it out.", "Plain r²SCAN's moments in the antiferromagnetic metals that we tested were about right where the measured ones are large, but 1 to 2 μB too high where those are about 2 μB or less. Plain r²SCAN also gives moments, small or large, to many metals that have no magnetic order."], "caution": "Some of these results are doubtful; see the notes after them.", "values": {"magnetic_order": "antiferromagnetic", "kind_of_order_is_decided_in_this_method": true, "net_moment_μB_per_formula_unit": 0.0, "site_moments_μB": {"Cr": [3.1, -3.1], "Te1": [0.1, -0.1], "Te2": [0.13, -0.13]}, "with_spin_orbit": {"sizes_of_spin_moments_μB": {"Cr": 3.11}}, "without_it_on_the_same_k_points": {"sizes_of_spin_moments_μB": {"Cr": 3.1}}, "list_of_orders": [{"order": "the ground state's order (spins opposed in none of the Cr–Cr pairs at 4.01 Å, none at 4.16 Å and all at 7.95 Å)", "energy_meV_per_magnetic_atom": -13.1}, {"order": "parallel spins", "energy_meV_per_magnetic_atom": 0}, {"order": "spins opposed in none of the Cr–Cr pairs at 4.01 Å, all at 4.16 Å and all at 7.95 Å", "energy_meV_per_magnetic_atom": 62}, {"order": "spins opposed in none of the Cr–Cr pairs at 4.01 Å, all at 4.16 Å and none at 7.95 Å", "energy_meV_per_magnetic_atom": 62}, {"order": "spins opposed in all of the Cr–Cr pairs at 4.01 Å, none at 4.16 Å and none at 7.95 Å", "energy_meV_per_magnetic_atom": 62}]}, "structure": {"cell": {"a": 7.034, "b": 12.278, "c": 7.858, "beta": 107.35}, "sites": [["Tl", "4g", 0, 0.1599, 0], ["Cr", "4h", 0, 0.3295, 0.5], ["Ge", "2c", 0, 0, 0.5], ["Te", "4i", 0.2871, 0, 0.3057], ["Te", "8j", 0.2384, 0.1711, 0.6992]], "relaxed_in": "r²SCAN+rVV10", "starting_structure": "a calculated one from the Alexandria database"}, "ground_state": {"method": "r²SCAN+rVV10", "program": "dft", "energy_above_hull_meV_per_atom": 45}, "notes_on_the_results": {"notes": ["By their coarse meshes of k-points, the list's energies can be several meV off.", "Spins are parallel out to 7.07 Å, and opposed in all of the Cr–Cr pairs at 7.84 Å and in all at 7.86 Å. The spins form alternating (001) layers, 7.5 Å apart.", "This is the lowest state found from ten collinear starts. The list's distances and energies, per Cr, are from rougher runs with fewer k-points, on the structure relaxed from parallel spins. With the two compared states relaxed and with the full k-points, this state lies 16.5 meV per Cr below parallel spins. The list leaves out further states, from +65 up."]}}